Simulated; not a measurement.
{"formula": "Hf3Ag2In3", "space_group": "Immm", "property": "orbital make-up of the electronic states", "method": {"name": "r²SCAN, with Löwdin's projections of the states", "program": "our DFT code", "known_error": "In our tests on 61 crystals, our DFT code and VASP agreed within 0.05 eV on a centre and 1 point on a share nine times in ten, but another choice of orbitals often changes a share by 10 to 60% of itself, and typically moves a centre by 0.1 eV, or by 0.3 for an early metal's d and 0.7 for a metal's p."}, "notes": ["Our DFT code projects the states on free atoms' orbitals, made orthogonal by Löwdin's method, and our own script averages over energy, so counts and shares are approximate.", "A shell's centre is the mean energy of the middle 80% of its filled states, over all its element's atoms, and its marks are the means around their 10% and 90% points. Its count includes its share of the bonds, so a formally empty shell has one too.", "Energies are from the Fermi level, and states are counted down to −12 eV, or −17 for Hf 5d, In 5s and In 5p. A shell may have gaps between its marks, so its centre is a mean and needn't be a level. Weight in a distant band can pull a mark far out, and the centre too.", "Densities of states are of both spins, and are converged to about 5%, except beside narrow peaks and in dips. Those at the Fermi level are averaged over about 0.1 eV, so beside a steep edge they take in its tail.", "The rest of the states lies in shells that aren't named, such as most elements' outer s, or in no orbital, as between the atoms. Most metals' empty p shells aren't projected on, so their neighbours' counts and shares take in part of that weight.", "These states are calculated without spin–orbit coupling, which would split Hf 5d and In 5p."], "values": {"filled_shells": {"Hf 5d": {"electrons_per_atom": 3.1, "centre_eV": -1.91, "lower_mark_eV": -5.8, "upper_mark_eV": -0.3}, "Ag 4d": {"electrons_per_atom": 9.7, "centre_eV": -5.64, "lower_mark_eV": -6.4, "upper_mark_eV": -4.6}, "In 5s": {"electrons_per_atom": 1.1, "centre_eV": -6.43, "lower_mark_eV": -8.7, "upper_mark_eV": -2.8}, "In 5p": {"electrons_per_atom": 2.4, "centre_eV": -3.19, "lower_mark_eV": -6.9, "upper_mark_eV": -0.9}}, "states_at_the_fermi_level_per_eV_per_atom": 0.4, "mean_states_per_eV_per_atom_in_ranges_from_the_fermi_level": {"−1.5 to 0 eV": 0.58, "−0.3 to 0 eV": 0.52, "0 to 0.3 eV": 0.34, "0 to 1.5 eV": 0.51}, "shares_at_the_fermi_level_percent": {"Hf 5d": 70, "In 5p": 15, "Ag 4d": 3, "In 5s": 2, "the rest": 10}, "states_at_the_fermi_level_per_eV_per_atom_of_its_element": {"Hf 5d": 0.74, "Ag 4d": 0.045, "In 5s": 0.026, "In 5p": 0.16}}, "structure": {"cell": {"a": 4.397, "b": 4.452, "c": 16.538}, "sites": [["Hf", "2a", 0, 0, 0], ["Hf", "4j", 0.5, 0, 0.1319], ["Ag", "4i", 0, 0, 0.25], ["In", "2c", 0.5, 0.5, 0], ["In", "4j", 0.5, 0, 0.3655]], "relaxed_in": "r²SCAN", "starting_structure": "a calculated one from the Alexandria database"}, "ground_state": {"method": "r²SCAN", "program": "our DFT code", "energy_above_hull_meV_per_atom": 37, "magnetic_order": "none"}, "notes_on_the_results": {"notes": ["Within 1.5 eV of the Fermi level the density of states, per eV and atom and averaged over about 0.1 eV, is highest (0.74) at −0.50 eV. It stays above half of that from −2.83 to +0.08 eV, which reaches beyond those 1.5 eV. Within 1.5 eV of the Fermi level it is lowest (0.32) at +0.30 eV."]}, "run_times": {"this_property": ["Our DFT code, r²SCAN single point with density of states (8 atoms, 9×9×9 k-mesh, 16×16×16 k-mesh for the density of states): 50 s on 16 vCPUs (AMD EPYC)."]}}